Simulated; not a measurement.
{"formula": "AgPdF4", "space_group": "P2_1/c", "property": "band gap", "method": {"name": "HSE06, without phonons or spin–orbit coupling", "program": "dft", "known_error": "In our one test on a magnet of a 4d or 5d metal HSE06's gap was about 2 eV wider than the measured one, and in 44 magnetic insulators of 3d metals it missed by 0.7 eV on average."}, "notes": ["Whether the gap is direct is judged in the zone of the magnetic cell, which is twice as large as the crystal's primitive cell and folds its bands.", "The remaining notes are on the crystal's structure and ground state.", "r²SCAN can choose the wrong magnetic order, or give one to a crystal that really has none."], "caution": "The crystal's structure or ground state is in some doubt; see the notes after the results.", "structure": {"cell": {"a": 5.603, "b": 5.317, "c": 5.481, "beta": 97.32}, "sites": [["Ag", "2a", 0, 0, 0], ["Pd", "2d", 0.5, 0, 0.5], ["F", "4e", 0.1868, 0.1507, 0.3917], ["F", "4e", 0.3689, 0.8068, 0.8085]], "relaxed_in": "r²SCAN", "starting_structure": "a calculated one from the Alexandria database"}, "values": {"band_gap_eV": 1.29, "gap_type": "direct", "least_direct_gap_eV": 1.29, "sizes_of_the_largest_moments_within_atomic_spheres_μB": {"Pd": 0.63}}, "ground_state": {"method": "r²SCAN", "program": "dft", "energy_above_hull_meV_per_atom": 11, "band_gap_eV": 0.28, "magnetic_order": "antiferromagnetic"}, "notes_on_the_results": {"notes": ["The remaining notes are on the crystal's structure and ground state.", "The crystal's relaxation moved far from the starting structure.", "Started from a learned potential's guess instead, DFT relaxes the crystal into another form, with space group P2_1/c and 13.39 Å³ per atom, which is 6 meV per atom lower, and which the energy above the hull doesn't count."]}, "run_times": {"this_property": ["HSE06 single point with band energies, 2 runs (24 atoms, 24 k-points, bands at 5 k-points, spin-polarised): 59 to 88 s each on 16 vCPUs (AMD EPYC)."]}}